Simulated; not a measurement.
{"formula": "LaFe2Al2B", "space_group": "P4/mmm", "property": "magnetic ground state among collinear orders", "method": {"name": "r²SCAN", "program": "dft", "known_error": "On metals of V to Ni other than oxides and halides in our tests, it told rightly whether a magnet has a net moment or is an antiferromagnet in 82 of 96, made strong magnets' net moments 14% too large on average, and gave moments to 13 of 22 that have no magnetic order. Its competing phases and elements may have used any of our builds. Put on one zero, their energies agreed within 0.13 meV per atom in nine of ten, but about one magnetic run in fifty ended in another state."}, "notes": ["The moments are spins alone, and a site's is that within a sphere whose radius is about 0.4 of its atom's shortest bond.", "r²SCAN puts the magnetic metals Cr, Fe and Co too low in energy beside many of their compounds, so one that has been made can seem unstable, most of all where that element is among its competing phases.", "Plain r²SCAN's moments in the antiferromagnetic metals that we tested were about right where the measured ones are large, but 1 to 2 μB too high where those are about 2 μB or less. Plain r²SCAN also gives moments, small or large, to many metals that have no magnetic order."], "caution": "Some of these results are doubtful; see the notes after them.", "values": {"magnetic_order": "antiferromagnetic", "kind_of_order_is_decided_in_this_method": true, "net_moment_μB_per_formula_unit": 0.0, "site_moments_μB": {"Fe": [1.91, -1.91]}, "list_of_orders": [{"order": "the ground state's order (spins opposed in half of the Fe–Fe pairs at 2.88 Å, all at 4.07 Å and none at 5.78 Å)", "energy_meV_per_magnetic_atom": -37}, {"order": "spins opposed in none of the Fe–Fe pairs at 2.88 Å, none at 4.07 Å and all at 5.78 Å", "energy_meV_per_magnetic_atom": -24}, {"order": "spins opposed in half of the Fe–Fe pairs at 2.88 Å, all at 4.07 Å and all at 5.78 Å", "energy_meV_per_magnetic_atom": -12.8}, {"order": "parallel spins", "energy_meV_per_magnetic_atom": 0}, {"order": "spins opposed in all of the Fe–Fe pairs at 2.88 Å, none at 4.07 Å and all at 5.78 Å", "energy_meV_per_magnetic_atom": 52}]}, "structure": {"cell": {"a": 4.063, "c": 5.776}, "sites": [["La", "1a", 0, 0, 0], ["Fe", "2e", 0, 0.5, 0.5], ["Al", "2h", 0.5, 0.5, 0.2507], ["B", "1b", 0, 0, 0.5]], "relaxed_in": "r²SCAN", "starting_structure": "a calculated one, made by putting other elements into a structure from the Materials Project or the Crystallography Open Database and relaxing it with the learned potential PET-OMat"}, "ground_state": {"method": "r²SCAN", "program": "dft", "energy_above_hull_meV_per_atom": 111}, "notes_on_the_results": {"notes": ["By their coarse meshes of k-points, the list's energies can be several meV off.", "Spins are opposed in half of the Fe–Fe pairs at 2.87 Å and in all at 4.06 Å. The spins form alternating (110) layers, 2.9 Å apart.", "This is the lowest state found from 14 collinear starts. The list's distances and energies, per Fe, are from rougher runs with fewer k-points, on the structure relaxed from parallel spins. With the two compared states relaxed and with the full k-points, this state lies 41 meV per Fe below parallel spins. The list leaves out further states, from +53 up.", "In its magnetic order, a distortion strains the crystal by up to 1.0%, which is averaged out in the structure that is given."]}}